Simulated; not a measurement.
{"material": "amorphous Si₉₀Zr₁₀ oxynitride with 76% N", "nominal_atomic_percent": {"N": 44.97, "O": 14.2, "Si": 36.75, "Zr": 4.08}, "how_its_cells_were_made": "The learned potential PET-MAD-S 1.6 cooled 6 melts of about 98 atoms (starting temperature 3500 to 4200 K) at 76 to 91 K/ps, with its pressure corrected to DFT's, to 45% of their starting temperature, and then to 300 K in a few ps. VASP, in r²SCAN+rVV10 without spin, then relaxed each glass's atoms and volume at 0 K. Springs kept the hot anions from pairing. So fast a quench leaves more disorder than a real glass has, and the composition may really crystallise or unmix.", "cell": "Number 5 of 6. One cell's values scatter about the glass's.", "atoms_in_the_cell": {"N": 44, "O": 14, "Si": 36, "Zr": 4}, "structure": {"method": "A learned potential's quench, last relaxed in r²SCAN+rVV10 by our DFT code.", "cubic_cell_side_angstrom": 10.307, "positions_angstrom": {"N": [[0.08, 8.24, 0.86], [3.14, 3.82, 8.64], [1.62, 1.78, 6.66], [2.22, 9.87, 0.9], [6.99, 6.77, 7.44], [2.74, 4.46, 3.88], [5.39, 2.59, 7.79], [6.39, 4.82, 8.87], [4.02, 2.46, 5.35], [5.41, 3.92, 2.7], [2.06, 4.36, 6.18], [8.44, 2.97, 9.38], [5.63, 7.62, 5.37], [4.71, 4.97, 6.26], [7.64, 9.67, 1.11], [9.11, 5.81, 8.79], [5.98, 2.64, 0.33], [5.81, 1.09, 3.11], [3.1, 7.19, 0.22], [3.88, 8.93, 3.17], [1.45, 6.53, 8.18], [1.18, 9.44, 6.71], [8.35, 4.02, 6.76], [3.09, 7.64, 6.16], [10.26, 0.34, 2.28], [4.44, 6.4, 8.26], [3.24, 4.66, 1.17], [6.6, 7.06, 0.33], [3.89, 1.49, 1.79], [9.78, 0.5, 10.03], [3.16, 8.85, 8.58], [0.34, 6.04, 4.82], [9.17, 1.3, 7.22], [1.04, 5.01, 0.12], [1.95, 7.05, 2.35], [7.94, 5.14, 4.24], [1.74, 2.27, 0.23], [9.18, 6.86, 2.59], [0.4, 3.65, 8.23], [4.82, 9.22, 0.94], [4.2, 0.81, 9.49], [7.03, 0.61, 8.8], [7.94, 4.73, 1.03], [3.87, 0.22, 6.34]], "O": [[0.66, 8.68, 3.8], [7.66, 9.31, 6.62], [2.13, 0.7, 4.1], [4.62, 6.27, 3.12], [8.52, 8.54, 9.19], [10.09, 0.57, 5.0], [7.99, 10.29, 3.76], [6.39, 7.95, 2.82], [5.71, 8.62, 8.81], [6.48, 1.01, 5.94], [8.57, 7.5, 5.29], [8.35, 1.93, 1.8], [7.76, 2.53, 4.48], [10.18, 3.52, 4.61]], "Si": [[7.17, 3.83, 10.14], [6.38, 8.49, 1.23], [9.09, 6.38, 4.2], [2.4, 3.8, 10.24], [3.03, 8.37, 1.53], [3.93, 4.76, 2.7], [2.92, 7.17, 8.84], [5.67, 1.67, 9.24], [0.67, 0.01, 3.79], [2.17, 6.01, 1.01], [1.87, 3.29, 7.48], [4.8, 4.37, 7.99], [5.0, 7.77, 3.75], [7.21, 7.83, 6.13], [4.48, 9.44, 9.48], [0.37, 7.67, 2.47], [4.53, 6.7, 6.46], [8.51, 0.37, 2.24], [7.01, 1.16, 4.28], [4.94, 1.6, 6.5], [8.25, 10.01, 9.79], [0.34, 0.63, 6.53], [1.16, 4.57, 4.75], [2.78, 1.27, 5.47], [7.65, 0.48, 7.22], [5.35, 2.4, 1.95], [0.49, 9.86, 0.77], [8.57, 3.81, 5.04], [9.16, 2.94, 7.86], [0.41, 5.32, 8.83], [4.57, 0.06, 2.44], [2.94, 1.08, 0.44], [2.91, 9.24, 6.96], [3.55, 4.1, 5.37], [6.02, 6.96, 8.94], [7.79, 5.31, 7.81]], "Zr": [[9.83, 2.47, 0.52], [6.87, 5.51, 2.47], [1.07, 7.36, 6.26], [8.82, 6.99, 0.23]]}}, "density": {"method": "The volume that VASP's r²SCAN+rVV10 gave after the learned potential's quench.", "known_error": "It was 4% from the measured density (root mean square) in 45 oxide glasses and dense films.", "g_per_cm3": 3.36}, "thermal_conductivity": {"method": "Calculated by the harmonic theory of Allen and Feldman, in r²SCAN+rVV10 without spin, by our plane-wave PAW DFT code. That relaxed the cell's atoms again at its volume, to 0.003 eV/Å, and found its force constants by perturbation theory, at 500 eV and Γ. They were interpolated to 4×4×4 wavevectors, with the long-ranged forces of the Born charges. A mode's diffusivity sums its couplings to the others by the heat flux, and we gave that sum's delta function a Gaussian's standard deviation of 1.8 meV, which is four spacings of the lower half of the modes. The modes have Bose–Einstein statistics, and the structure is frozen at every temperature. Anharmonicity, the long free paths of sound waves, any electrons' heat and a film's interfaces are left out.", "known_error": "It usually reads low, and it failed its check on films. For about 55 bulk oxide glasses at room temperature, it gave a median 0.8 of the measured value, and 0.65 to 1.1 for eight in ten. About a quarter of those were measured as diffusivities, which we multiplied by our own heat capacities. For 19 oxide and nitride films the median was 0.8 too, but that range was 0.5 to 1.6, and it predicted the changes between one laboratory's films no better than assuming none. In–Zn and In–Ga–Zn oxides read 0.45 to 0.75, and no oxide of Hf or Zr could be checked. Other temperatures are nearly unchecked, and the cold values can be much lower still, as Si₃N₄'s was at 100 K.", "at_300_k_w_per_m_k": 1.15, "along_x_y_and_z_at_300_k_w_per_m_k": [1.14, 1.27, 1.04], "by_temperature_w_per_m_k": {"100 K": 0.403, "150 K": 0.664, "200 K": 0.871, "250 K": 1.03, "300 K": 1.15, "400 K": 1.32, "500 K": 1.42, "600 K": 1.48}}, "dielectric_response": {"method": "Perturbation theory in r²SCAN+rVV10 by our DFT code, on a shifted 2×2×2 mesh, with the ions' part from the harmonic modes at Γ. One soft mode can dominate that part in a cell.", "known_error": "These weren't themselves checked against measurements. In 356 oxide cells both constants were a median 2% above those of a method in VASP, whose static constant erred by about 25% against measured oxides. That one was 1.6 to 1.8 times too high for five of nine films with much La or Zr, and only 0.4 to 0.6 of the four highest measured constants, those of Nb₂O₅, SrTa₂O₆, LaLuO₃ and a bismuth borate.", "electronic_dielectric_constant": 4.15, "static_dielectric_constant": 9.7, "mean_born_charges_e": {"N": -2.48, "O": -2.07, "Si": 3.34, "Zr": 4.52}}, "run_times": ["r²SCAN+rVV10 relaxation, perturbation theory with a field and Allen–Feldman sums in our DFT code (98 atoms): 325 s on 16 vCPUs (AMD EPYC)."]}